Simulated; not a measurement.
{"material": "amorphous Si₇₆N₂₄ at 2.615 g/cm³", "family": "covalent amorphous films", "design": {"base": "Si", "second": "N", "second_percent": 24, "third": null, "third_percent": 0, "fourth": null, "fourth_percent": 0, "packing": 103}, "nominal_atomic_percent": {"N": 24.0, "Si": 76.0}, "method": "One cell of this glass, which learned potentials quenched from the melt and DFT then relaxed. One cell's values scatter about the glass's. Springs hindered gas molecules from forming while it was hot, and where there is Si they also hinder any O from bonding to C or H. The density is an input. So fast a quench leaves far more dangling bonds than a real film has, and the composition may really crystallise or unmix. VASP then calculated the cells in r²SCAN+rVV10 at one k-point, without spin. A cell counts as relaxed if no force is over 0.15 eV/Å. A learned potential proposes how the ions follow a strain or a field, and directions in which it slides are pinned. That can leave one cell's modulus a fifth too high. The moduli are Voigt's averages, an upper bound. Neighbours are counted within 0.4 Å of the sum of their covalent radii but not across four-membered rings, and their means are over the atoms other than hydrogen. The mean bond length averages each kind of bond's median, and leaves out bonds to hydrogen. The formation energy is from the elements' crystals and molecules, whose runs had their own cutoff and k-meshes, with no correction. The electrons' responses are plain r²SCAN's. The spectrum is of independent electrons on a finer mesh, with the empty bands raised by HSE06's shift. The index is at 633 nm, from ε∞ in a finite field, with that spectrum's dispersion. A defect's absorption can pull a cell's index below √ε∞.", "check_against_measurements": {"summary": "Against measurements on deposited films, at their measured densities, this method's mean error, and its root-mean-square error in a change, were: Young's modulus 15% high and 31% (9 cases, and 4 with no value); index 31% high and 76% (10 cases, and 7 with no value); dielectric constant κ 4% low and 23% (13 cases, and 1 with no value). Over amorphous materials of all sorts, they were 1% high and 2% for 50 bond lengths, and 1% high and 13% for 53 coordination numbers. The index did no better than predicting no change. No formation energy or thermal conductivity was compared.", "properties": {"Young's modulus": {"bar": "missed, with an error in a change of 31%, against a bar of 22% and 143% for predicting no change", "least_change_taken_as_resolved": "37%"}, "dielectric constant κ": {"bar": "missed, with an error in a change of 23%, against a bar of 15% and 40% for predicting no change", "least_change_taken_as_resolved": "27%"}, "mean bond length": {"bar": "missed, with an error in a change of 2.7% among films, against a bar of 2% and 22% for predicting no change", "least_change_taken_as_resolved": "4%"}, "mean coordination number": {"bar": "missed, with an error in a change of 13% (15% among films), against a bar of 10% and 69% for predicting no change", "least_change_taken_as_resolved": "17%"}}, "failed": {"refractive index": "an error in a change of 76%, against a bar of 3.5% and 18% for predicting no change"}}, "atoms_in_the_cell": {"N": 24, "Si": 76}, "density_g_per_cm3": 2.615, "youngs_modulus_gpa": 148.577, "mean_coordination": 3.78, "mean_bond_length_angstrom": 2.116, "formation_energy_ev_per_atom": -0.21, "pressure_gpa": 2.461, "bulk_modulus_gpa": 102.461, "shear_modulus_gpa": 59.038, "failures": [], "structure_from_the_learned_potential": {"cubic_cell_side_angstrom": 11.62, "positions_angstrom": {"N": [[3.369, 7.334, 8.454], [1.541, 3.683, 10.122], [1.085, 7.047, 6.795], [3.477, 2.936, 5.758], [1.816, 3.32, 2.829], [11.024, 8.243, 8.756], [2.006, 2.053, 7.799], [2.359, 0.358, 5.473], [0.951, 9.924, 7.171], [10.754, 7.523, 11.505], [1.03, 6.27, 9.687], [10.658, 2.914, 2.655], [0.874, 0.818, 3.149], [0.067, 4.969, 0.576], [0.617, 2.587, 5.247], [2.63, 5.929, 0.372], [2.152, 5.271, 4.965], [2.414, 4.811, 7.677], [10.241, 8.135, 6.408], [2.714, 2.051, 0.429], [11.519, 3.671, 7.739], [10.956, 5.173, 5.366], [3.647, 1.166, 2.956], [2.28, 10.34, 3.147]], "Si": [[7.814, 8.267, 1.355], [2.366, 6.613, 1.991], [3.467, 8.87, 9.258], [6.016, 1.036, 0.677], [5.807, 7.558, 0.317], [10.896, 1.532, 11.326], [2.309, 8.915, 4.307], [5.325, 5.723, 6.334], [5.651, 0.403, 7.512], [2.546, 4.798, 3.35], [8.55, 4.436, 0.353], [9.203, 5.356, 5.611], [4.373, 5.569, 0.337], [11.129, 3.602, 6.069], [1.466, 3.571, 8.394], [1.949, 6.396, 8.168], [6.982, 10.295, 6.72], [6.829, 11.05, 10.862], [3.146, 2.53, 2.014], [6.263, 1.499, 4.31], [0.469, 7.493, 3.196], [11.04, 10.9, 0.506], [10.944, 6.432, 1.256], [9.116, 11.198, 6.34], [4.463, 4.492, 9.876], [3.795, 10.808, 8.044], [9.49, 9.18, 5.28], [6.537, 3.793, 6.886], [5.197, 0.193, 2.691], [2.075, 1.948, 6.079], [0.138, 8.424, 7.177], [7.244, 10.148, 2.67], [9.332, 1.727, 2.769], [8.489, 1.298, 4.908], [8.88, 5.554, 7.965], [7.58, 2.612, 1.406], [7.661, 5.555, 3.86], [2.417, 0.359, 3.768], [3.306, 10.546, 0.074], [9.331, 1.706, 9.575], [9.904, 3.533, 8.331], [6.964, 1.191, 9.321], [4.608, 4.303, 2.307], [10.674, 3.555, 0.954], [6.291, 3.378, 9.175], [2.328, 0.816, 8.974], [0.558, 10.851, 2.543], [10.688, 9.373, 3.374], [5.06, 2.192, 6.099], [1.562, 9.558, 10.476], [7.649, 5.115, 9.89], [4.094, 7.805, 3.125], [5.97, 7.074, 4.47], [9.541, 7.725, 7.979], [1.36, 5.174, 11.018], [8.756, 3.126, 6.251], [10.068, 11.468, 8.482], [9.72, 8.945, 0.088], [9.391, 11.047, 2.223], [0.203, 7.708, 10.166], [6.55, 7.195, 9.767], [0.717, 6.219, 5.263], [0.67, 10.817, 8.691], [7.195, 9.054, 4.768], [3.823, 9.943, 2.236], [1.496, 2.091, 10.848], [3.252, 4.624, 6.139], [4.827, 6.373, 8.511], [0.493, 2.453, 3.467], [8.704, 6.185, 1.903], [8.784, 10.136, 9.949], [3.903, 1.125, 11.116], [7.591, 8.833, 8.481], [6.557, 3.565, 3.235], [5.107, 9.41, 10.799], [2.376, 10.385, 6.255]]}}, "structure_relaxed_by_dft": {"cubic_cell_side_angstrom": 11.62, "positions_angstrom": {"N": [[3.358, 7.275, 8.497], [1.446, 3.671, 10.128], [1.096, 7.083, 6.761], [3.472, 2.937, 5.771], [1.792, 3.38, 2.833], [11.064, 8.272, 8.738], [2.039, 2.054, 7.813], [2.368, 0.368, 5.473], [0.984, 9.965, 7.143], [10.721, 7.512, 11.501], [0.999, 6.266, 9.684], [10.645, 2.906, 2.661], [0.899, 0.856, 3.138], [0.055, 4.96, 0.588], [0.604, 2.586, 5.25], [2.641, 5.924, 0.351], [2.172, 5.296, 4.943], [2.345, 4.819, 7.628], [10.251, 8.163, 6.398], [2.61, 2.055, 0.459], [11.53, 3.599, 7.739], [10.959, 5.196, 5.389], [3.653, 1.227, 2.973], [2.297, 10.365, 3.118]], "Si": [[7.782, 8.24, 1.344], [2.424, 6.7, 1.955], [3.476, 8.824, 9.275], [6.018, 1.01, 0.659], [5.785, 7.528, 0.31], [10.823, 1.505, 11.354], [2.368, 8.949, 4.314], [5.324, 5.724, 6.377], [5.645, 0.396, 7.518], [2.557, 4.858, 3.318], [8.542, 4.432, 0.378], [9.207, 5.357, 5.643], [4.377, 5.483, 0.263], [11.178, 3.64, 6.077], [1.474, 3.566, 8.399], [1.907, 6.395, 8.152], [6.984, 10.284, 6.71], [6.835, 11.023, 10.825], [3.101, 2.557, 2.02], [6.25, 1.481, 4.325], [0.506, 7.447, 3.118], [11.019, 10.89, 0.524], [10.938, 6.434, 1.286], [9.11, 11.203, 6.338], [4.379, 4.194, 9.915], [3.797, 10.817, 8.117], [9.512, 9.206, 5.254], [6.5, 3.78, 6.974], [5.186, 0.231, 2.692], [2.074, 1.94, 6.098], [0.167, 8.468, 7.146], [7.217, 10.16, 2.606], [9.329, 1.69, 2.782], [8.487, 1.332, 4.93], [9.036, 5.562, 8.029], [7.595, 2.572, 1.378], [7.646, 5.527, 3.873], [2.436, 0.382, 3.767], [3.353, 10.645, 0.003], [9.316, 1.663, 9.557], [9.924, 3.479, 8.33], [6.959, 1.22, 9.328], [4.607, 4.297, 2.288], [10.647, 3.558, 0.968], [6.397, 3.453, 9.285], [2.296, 0.808, 8.997], [0.575, 10.894, 2.54], [10.765, 9.397, 3.398], [5.044, 2.184, 6.108], [1.573, 9.576, 10.478], [7.789, 5.153, 9.899], [4.166, 7.866, 3.062], [5.966, 7.081, 4.492], [9.582, 7.75, 7.968], [1.34, 5.175, 11.022], [8.702, 3.153, 6.303], [10.07, 11.428, 8.469], [9.686, 8.938, 0.068], [9.394, 10.992, 2.257], [0.206, 7.728, 10.181], [6.508, 7.102, 9.762], [0.734, 6.252, 5.221], [0.668, 10.81, 8.696], [7.204, 9.061, 4.732], [3.852, 10.012, 2.193], [1.405, 2.088, 10.86], [3.248, 4.632, 6.129], [4.745, 6.193, 8.593], [0.492, 2.478, 3.464], [8.695, 6.175, 1.927], [8.767, 10.073, 9.899], [3.894, 1.328, 11.074], [7.543, 8.759, 8.452], [6.55, 3.531, 3.209], [5.1, 9.398, 10.795], [2.446, 10.4, 6.257]]}}, "run_times": ["melt and quenches on learned NEPs in LAMMPS, and an anneal on PET-MAD-S 1.6, 6 runs (100 atoms): 4,169 to 6,693 s each on 4 vCPUs (AMD EPYC).", "r²SCAN+rVV10 relaxation in VASP, 6 runs (100 atoms): 380 to 1,244 s each on 16 vCPUs (AMD EPYC, Intel Xeon).", "r²SCAN response to a field in VASP, 3 runs (100 atoms): 1,113 to 1,970 s each on 16 vCPUs (AMD EPYC, Intel Xeon).", "r²SCAN+rVV10 force constants in VASP, 3 runs (100 atoms): 866 to 1,360 s each on 16 vCPUs (AMD EPYC, Intel Xeon).", "r²SCAN+rVV10 elastic constants in VASP, 6 runs (100 atoms): 656 to 1,695 s each on 16 vCPUs (AMD EPYC, Intel Xeon).", "HSE06 levels in VASP, 4 runs (100 atoms): 95 to 167 s each on 16 vCPUs (AMD EPYC).", "r²SCAN optical spectrum in VASP, 4 runs (100 atoms): 370 to 1,244 s each on 16 vCPUs (AMD EPYC, Intel Xeon).", "r²SCAN response to a field in VASP, with no result: 125 s on 16 vCPUs (AMD EPYC)."]}